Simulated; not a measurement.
{"formula": "KNa2NiO2", "space_group": "I4/mmm", "property": "altermagnetism and spin splitting", "method": {"name": "r²SCAN", "program": "dft", "known_error": "Its classing of a given order agreed with a second analysis for all 137 antiferromagnets in our tests, so it is as sure as the calculated order and structure."}, "notes": ["These values belong to the calculated collinear order, which may well not be the real one, and another order would have others.", "In the calculated order, spins are opposed in half of the Ni–Ni pairs at 4.62 Å and in half at 5.59 Å. The real crystal's pattern can be another.", "The remaining notes are on the crystal's structure and ground state.", "r²SCAN can choose the wrong magnetic order, or give one to a crystal that really has none."], "caution": "The crystal's structure or ground state is in some doubt; see the notes after the results.", "values": {"is_altermagnet": false, "largest_spin_moment_within_a_sphere_μB": 0.8}, "structure": {"cell": {"a": 4.621, "c": 9.083}, "sites": [["K", "2a", 0, 0, 0], ["Na", "4d", 0, 0.5, 0.25], ["Ni", "2b", 0, 0, 0.5], ["O", "4e", 0, 0, 0.3069]], "relaxed_in": "r²SCAN", "starting_structure": "a calculated one from the Materials Cloud three-dimensional crystals database, as copied in the data set Massive Atomic Diversity"}, "ground_state": {"method": "r²SCAN", "program": "dft", "energy_above_hull_meV_per_atom": 18, "magnetic_order": "antiferromagnetic", "kind_of_order_is_decided_in_this_method": false}, "notes_on_the_results": {"notes": ["It isn't an altermagnet, since a translation takes one spin's atoms to the other's, which makes the two spins' bands the same at every k-point. None of the orders that were searched is one.", "The remaining notes are on the crystal's structure and ground state.", "The magnetic order is undecided, since the lowest states are too close to rank with confidence.", "The gap depends on the order: in r²SCAN and on the same k-points, another state, with a net moment of 1.0 μB per formula unit, has a gap that is 0.10 eV narrower.", "In its magnetic order, a distortion shifts atoms by up to 0.03 Å, which is averaged out in the structure that is given.", "Without a U, the gap in r²SCAN of a compound with moments on an open d shell can be several times too narrow."]}}